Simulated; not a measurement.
{"formula": "CuScHfSe4", "space_group": "Imma", "property": "point defect", "of": {"defect": "Sc vacancy"}, "method": {"name": "r²SCAN supercell at one k-point, searched from several starting structures in PBEsol, corrected for its size, and set against HSE06's band edges", "program": "VASP 6.6.1, with our DFT code for the band edges and the permittivity, and pydefect 0.10.1 for the correction", "known_error": "This sort of defect wasn't checked systematically, but donors' levels deeper than 0.1 eV were 0.4 eV from measured ones on average, and anion vacancies' 0.6 eV; formation energies were 0.5 eV off for Schottky and Frenkel pairs, nearly all in halides, and a like calculation of neutral oxygen vacancies was 0.8 eV off; those tests had no host whose gap r²SCAN closes."}, "notes": ["Charges from +1 to −3 were calculated, in a supercell of 56 atoms whose images lie 10.9 Å apart. There, at one mean-value k-point, away from Γ, VASP relaxed 20 defect structures with PBEsol, and then, with r²SCAN, the best at each charge that the defect held. A relaxation stops, often at its first step in the second functional, once it is predicted to gain under 4 meV more in the first or 8 meV in the second, and that gain is counted. One that runs out of steps may have up to 50 meV left. The size correction (after Kumagai and Oba) uses a static permittivity of 19 to 32 by axis, from our DFT code's perturbation theory with r²SCAN. That functional gives this crystal next to no gap, so the permittivity is a rough one, from a coarse k-mesh that avoids the points of high symmetry.", "At a charge of −1 or above, the vacancy's holes can bond the anions around it in many ways. So further starting structures brought those anions together, or moved one towards the empty site. The most promising new structures, if any, were also relaxed in r²SCAN, and count where it finds them clearly lower. A still lower one isn't ruled out.", "The values leave out spin–orbit coupling.", "The remaining notes are on the crystal's structure and ground state.", "r²SCAN puts Cu's and Ag's filled d levels too high, so such a compound's gap is typically 0.6 to 1.1 eV too narrow, and can close."], "caution": "Some of these results are doubtful; see the notes after them.", "values": {"host_band_gap_eV": 0.59, "stable_charges": [-2, -3], "further_charges_may_be_stable": true, "transition_levels": [{"charges": "-2/-3", "above_valence_band_eV": null, "below_conduction_band_eV": null}], "formation_energy_with_fermi_level_at_valence_band_top_eV": {"-2": null, "-3": 2.83}, "formation_energy_with_fermi_level_in_mid_gap_eV": 1.96, "growth_for_these_energies": {"favours_the_defect": "most", "chemical_potentials_from_elements_at_0_K_eV": {"Sc": -4.64}, "in_equilibrium_with": ["solid HfSe₂ from the Materials Project", "solid CuSe from our own calculations", "solid Sc₂Se₃ from the Materials Project"]}, "opposite_growth": {"chemical_potentials_from_elements_at_0_K_eV": {"Sc": -3.99}, "in_equilibrium_with": ["elemental Cu", "solid HfSe₂ from the Materials Project", "solid Sc₂Se₃ from the Materials Project"], "adds_to_formation_energy_eV": 0.65}}, "structure": {"cell": {"a": 7.692, "b": 7.707, "c": 10.906}, "sites": [["Cu", "4e", 0, 0.25, 0.6198], ["Sc", "4a", 0, 0, 0], ["Hf", "4c", 0.25, 0.25, 0.25], ["Se", "8h", 0, 0.0066, 0.2494], ["Se", "8i", 0.2443, 0.25, 0.0062]], "relaxed_in": "r²SCAN", "starting_structure": "a calculated one from the Alexandria database"}, "ground_state": {"method": "r²SCAN", "program": "our DFT code", "energy_above_hull_meV_per_atom": 0, "magnetic_order": "none"}, "notes_on_the_results": {"notes": ["Aligned by the mean electrostatic potential, HSE06's valence-band top lies 0.38 eV below r²SCAN's, and its conduction-band bottom 0.18 eV above r²SCAN's, whose gap is 0.02 eV with the supercell's settings. Since its bands meet or nearly do, r²SCAN's edges needn't be the same states as HSE06's, so whatever rests on them is rough. Unless it is said below, a deep level stays put while those edges move, so its depth changes by that edge's shift.", "The level (−2/−3) isn't settled: at a charge of −2, not every starting structure settled in the search for a distortion that traps its hole. It isn't known whether the defect can turn positive.", "At a charge of −3, its 6 nearest Se (at first 2.69 to 2.72 Å away) move about 0.05 Å outwards.", "At a charge of +1 it or the atoms near it can rearrange, but the best such structure that was found misses being stable by 0.08 eV where it comes nearest: one Se atom nearby moves 2.1 Å towards the site, and then has 2 Se at 2.43 to 2.49 Å.", "These further numbers aren't settled. By r²SCAN's own states, at +1, −1 and −3, (+1/−3) lies 0.01 eV above the valence-band top. With a calculated band mass of 0.36 free-electron masses, a hydrogen-like model would bind the hole at a charge of −2 by roughly 0.077 eV.", "With the Fermi level at the valence-band top, Cu on Sc's site and a distant vacancy of Cu together cost 1.0 eV less, so there this vacancy may turn into such a pair. Whether a charge more positive than −2 is stable isn't known, since that turns on an energy that this method can't give.", "These numbers aren't settled, and are only for information. With the Fermi level at the valence-band top, the formation energy came out at 2.79 eV at a charge of +1, 2.71 eV or less at 0, 2.72 eV or less at −1 and 2.76 eV or less at −2. A bound isn't a run's energy, but that of the next charge with a weakly bound carrier added.", "With so narrow a gap in r²SCAN the bands are far from parabolic, so the band mass is rough, and so is a shallow level's depth. Only the nearest neighbours are listed, so longer bonds may be left out."]}, "run_times": {"this_property": ["Our DFT code, r²SCAN single point (14 atoms, 3×3×3 k-mesh): 18 s on 4 vCPUs (Intel Xeon).", "Our DFT code, HSE06 single point, 2 runs (14 atoms, 48 k-points): 1.9 to 3.6 min each on 16 vCPUs (Intel Xeon).", "Our DFT code, HSE06 single point with band energies (14 atoms, 48 k-points, bands at 4 k-points): 4.6 min on 16 vCPUs (Intel Xeon).", "Our DFT code, r²SCAN single point with band energies (14 atoms, 4×4×4 k-mesh, bands at 4 k-points): 27 s on 4 vCPUs (Intel Xeon).", "Our DFT code, r²SCAN DFPT permittivity and Born charges with their ground state (14 atoms, 3×3×3 k-mesh): 7.3 min on 16 vCPUs (Intel Xeon).", "Our DFT code, r²SCAN DFPT Γ-point phonons with their ground state (14 atoms, 3×3×3 k-mesh): 34 min on 16 vCPUs (Intel Xeon).", "pydefect, finite-size charge corrections, 22 runs: 1 to 3 s each on 4 vCPUs, summing to 49 s.", "Its runs, timed or not, include those on the perfect crystal, and any on an element, but not those behind its hull of competing phases."]}}